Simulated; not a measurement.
{"formula": "SrTiSb2", "space_group": "R-3m", "property": "band gap", "method": {"name": "HSE06, without phonons or spin–orbit coupling, but for the values that name the coupling", "program": "dft", "known_error": "In our tests HSE06 closed several narrow gaps, of up to 0.3 eV, and an optical one of 0.75 eV. A zero can also be false where the real crystal has a lower symmetry."}, "values": {"band_gap_eV": 0.0, "band_gap_with_spin_orbit_eV": 0.0}, "structure": {"cell": {"a": 4.164, "c": 22.363}, "sites": [["Sr", "3a", 0, 0, 0], ["Ti", "3b", 0, 0, 0.5], ["Sb", "6c", 0, 0, 0.2338]], "relaxed_in": "r²SCAN+rVV10", "starting_structure": "a calculated one from the Alexandria database"}, "ground_state": {"method": "r²SCAN+rVV10", "program": "dft", "energy_above_hull_meV_per_atom": 58, "band_gap_eV": 0.0, "band_gap_with_spin_orbit_eV": 0.0, "magnetic_order": "none"}, "notes_on_the_results": {"notes": ["When HSE06 is made self-consistent with spin–orbit coupling, there is still no gap."]}, "run_times": {"this_property": ["HSE06 single point with band energies (4 atoms, 196 k-points, bands at 3 k-points): 18 s on 16 vCPUs (AMD EPYC).", "r²SCAN+SOC single point with band energies (4 atoms, 256 k-points, with a search for the band edges over many further k-points): 6 s on 16 vCPUs (AMD EPYC).", "HSE06+SOC single point with band energies (4 atoms, 196 k-points, bands at 2 k-points): 2.8 min on 16 vCPUs (Intel Xeon).", "r²SCAN single point, 2 runs (4 atoms): 6 s (100 k-points) and 10 s (2,048 k-points) on 4 vCPUs.", "r²SCAN single point with band energies (4 atoms, 400 k-points, bands at 213 k-points): 8 s on 4 vCPUs (AMD EPYC).", "Together these used 52 vCPU-minutes."]}}